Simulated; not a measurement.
{"material": "Y(0001) on LiTaO₃(11−20) (lithium niobate structure)", "family": "metal films on ceramics with which they would react", "design": {"metal": "Y(0001)", "substrate": "LiTaO3(11-20)"}, "interface": "Y(0001) on LiTaO₃(11−20) (lithium niobate structure)", "metal_structure": "hcp", "model": "A clean film on a clean face, at 0 K. It is strained to a common cell with at least six of its atoms to a layer, and never to a smaller one or a multiple of that, even where the two lattices match, so it usually meets the face at many different sites. The work of adhesion is the work to part them, or twice the metal's surface energy if that is less. The contact angle follows from it by the Young–Dupré equation.", "method": "r²SCAN+rVV10 with PAW, in the DFT code. The learned potential PET-MAD searched for the face's reconstruction and the film's placing, and DFT relaxed the lowest that it found, with the ceramic's lower half held and the film's outer layers rigid. There is no dipole correction. The search had left different reconstructions on the slab's top and its underside, and the film was laid on each. The first is the top's, and the second is the underside's, copied to the top. The work is counted from the more stable interface, which is the first, to the lower of the two bare slabs and of the two free films. The structures, the distances and the work before the sides relax are that interface's. The ceramic's surface energy is that of a slab with the lower of those two reconstructions on both sides, by r²SCAN+rVV10, with its own PAW datasets and a smooth cutoff centred on 540 eV. Each material's crystal, the ceramic's surface energy and the metal's were calculated once beforehand, and aren't among this design's timed runs. The crystals are from the DFT code, and a surface energy whose method isn't given above is from the DFT code.", "check_against_measurements": {"summary": "This method failed its check. On 45 pairs that would react, changes in the work of adhesion were 1.3 J/m² from those of liquid drops, mostly read at second hand, where 0.45 was allowed and predicting none gives 0.94. Under half of the large changes had the right sign. The drops' works were divided by 0.78, for temperature. A real drop lies on the products of its reaction, while this film lies on the unreacted crystal. The angle was not scored, and the height and any barrier are unchecked.", "properties": {}}, "warnings": ["A barrier below about 1 eV may be no barrier at all, since r²SCAN's Fermi level stops near its own conduction edge, which lies up to 0.8 eV below HSE06's.", "There is no Hubbard U, and no spin unless the metal is a magnet, so electrons that pass to the oxide's cations are poorly described."], "caution": "Some of these results are doubtful; see the notes after them.", "work_of_adhesion_J_per_m2": 2.11, "work_to_part_J_per_m2": 2.11, "work_to_part_before_sides_relax_J_per_m2": 3.8, "work_to_part_by_PET_MAD_J_per_m2": null, "given_back_as_sides_relax_J_per_m2": null, "contact_angle_degrees": 42, "metal_surface_energy_J_per_m2": 1.21, "ceramic_surface_energy_mean_of_both_faces_J_per_m2": 1.48, "first_layer_above_highest_ceramic_atom_angstrom": 1.16, "first_layer_to_nearest_ceramic_atom": {"Y–O": {"least_angstrom": 2.11, "mean_angstrom": 2.25, "film_atoms": 10, "film_atoms_near_the_least": 10, "near_means_within_angstrom": 0.35}, "Y–Li": {"least_angstrom": 3.09, "mean_angstrom": 3.45, "film_atoms": 10, "film_atoms_near_the_least": 5, "near_means_within_angstrom": 0.35}, "Y–Ta": {"least_angstrom": 3.12, "mean_angstrom": 3.4, "film_atoms": 10, "film_atoms_near_the_least": 7, "near_means_within_angstrom": 0.35}}, "in_the_top_angstrom_of_a_cell_of_the_bare_face": "3 O, 2 Li and 1 Ta, for the reconstruction under the film", "area_angstrom2": 121.9, "film_principal_strains": [0.0374, 0.0097], "angle_as_laid_between_film_shortest_in_plane_bond_and_face_shortest_repeat_degrees": 23.6, "k_mesh": [4, 2, 1], "electron_barrier_with_HSE06_edges_eV": 0.67, "ceramic_HSE06_gap_on_its_mesh_eV": 5.5, "barrier_range_over_the_middle_atoms_eV": 0.78, "barrier_definition": "The bulk's HSE06 conduction edge, lined up on the electrostatic potential at the slab's middle atoms, less the slab's r²SCAN+rVV10 Fermi level. The range is the span of those atoms' line-ups. That span is between single sites of a thin, relaxed slab, and isn't the mean's error. In 173 test designs the innermost atoms alone moved the mean by at most about 0.25 eV.", "crystals": ["LiTaO₃ is indexed in R3c, with a = 5.116 Å, c = 13.763 Å, as DFT relaxed it. It started from the Crystallography Open Database's entry 2101846, which PET-MAD relaxed first."], "structure_relaxed_by_PET_MAD": {"cell_angstrom": [[-7.479, 0.0, 0.0], [-1.444, -16.305, 0.0], [0.0, 0.0, 31.834]], "elements": ["O", "O", "O", "O", "O", "O", "O", "O", "O", "Li", "Li", "Li", "Li", "Li", "Li", "Ta", "Ta", "Ta", "Ta", "Ta", "Ta", "O", "O", "O", "O", "O", "O", "O", "O", "O", "O", "O", "O", "O", "O", "O", "O", "O", "O", "Li", "Li", "Li", "Li", "Li", "Li", "Ta", "Ta", "Ta", "Ta", "Ta", "Ta", "O", "O", "O", "O", "O", "O", "O", "O", "O", "O", "O", "O", "O", "O", "O", "O", "O", "O", "Li", "Li", "Li", "Li", "Li", "Li", "Ta", "Ta", "Ta", "Ta", "Ta", "Ta", "O", "O", "O", "O", "O", "O", "O", "O", "O", "O", "O", "O", "O", "O", "O", "O", "O", "O", "Li", "Li", "Li", "Li", "Li", "Li", "Ta", "Ta", "Ta", "Ta", "Ta", "Ta", "O", "O", "O", "O", "O", "O", "O", "O", "O", "Y", "Y", "Y", "Y", "Y", "Y", "Y", "Y", "Y", "Y", "Y", "Y", "Y", "Y", "Y", "Y", "Y", "Y", "Y", "Y", "Y", "Y", "Y", "Y", "Y", "Y", "Y", "Y", "Y", "Y", "Y", "Y", "Y", "Y", "Y", "Y", "Y", "Y", "Y", "Y"], "positions_angstrom": [[-6.428, -10.724, 5.868], [-5.947, -5.289, 5.868], [-6.91, -16.158, 5.868], [-1.054, -5.984, 6.548], [-0.573, -0.55, 6.548], [-1.536, -11.419, 6.548], [-8.168, -8.505, 6.185], [-7.687, -3.07, 6.185], [-8.65, -13.94, 6.185], [-7.184, -6.953, 5.5], [-6.702, -1.518, 5.5], [-7.665, -12.388, 5.5], [-4.516, -5.701, 7.16], [-4.035, -0.266, 7.16], [-4.997, -11.136, 7.16], [-1.928, -7.529, 7.436], [-1.447, -2.094, 7.436], [-2.41, -12.964, 7.436], [-7.628, -10.15, 7.097], [-7.146, -4.715, 7.097], [-8.109, -15.585, 7.097], [-3.704, -7.388, 7.128], [-3.223, -1.953, 7.128], [-4.186, -12.823, 7.128], [-6.279, -6.158, 8.332], [-5.798, -0.723, 8.332], [-6.76, -11.593, 8.332], [-1.874, -9.339, 8.319], [-1.393, -3.904, 8.319], [-2.356, -14.774, 8.319], [-1.606, -6.696, 9.078], [-1.125, -1.261, 9.078], [-2.088, -12.131, 9.078], [-6.71, -9.068, 8.541], [-6.229, -3.633, 8.541], [-7.192, -14.503, 8.541], [-4.372, -10.392, 9.152], [-3.891, -4.957, 9.152], [-4.853, -15.827, 9.152], [-5.259, -7.844, 8.436], [-4.778, -2.41, 8.436], [-5.741, -13.279, 8.436], [-8.123, -8.188, 9.97], [-7.641, -2.754, 9.97], [-8.604, -13.624, 9.97], [-6.298, -10.577, 9.916], [-5.816, -5.142, 9.916], [-6.779, -16.012, 9.916], [-2.632, -10.341, 9.919], [-2.151, -4.906, 9.919], [-3.113, -15.776, 9.919], [-8.1, -10.352, 10.551], [-7.619, -4.917, 10.551], [-8.581, -15.787, 10.551], [-2.758, -8.691, 10.812], [-2.277, -3.256, 10.812], [-3.24, -14.126, 10.812], [-5.398, -6.709, 10.946], [-4.959, -1.331, 10.884], [-5.892, -12.22, 10.837], [-5.656, -9.458, 11.505], [-5.139, -4.04, 11.498], [-6.11, -14.936, 11.522], [-2.524, -5.918, 11.558], [-2.018, -0.476, 11.593], [-3.009, -11.356, 11.559], [-7.817, -7.601, 11.875], [-7.388, -2.277, 11.94], [-8.342, -13.147, 11.857], [-7.989, -5.432, 12.437], [-7.612, 0.064, 12.395], [-8.481, -10.831, 12.418], [-4.302, -5.631, 12.336], [-3.706, -0.042, 12.505], [-4.615, -10.85, 12.463], [-2.262, -7.737, 12.432], [-1.868, -2.285, 12.434], [-2.82, -13.137, 12.45], [-5.988, -7.848, 12.466], [-5.516, -2.441, 12.392], [-6.492, -13.28, 12.347], [-4.087, -7.646, 13.086], [-3.675, -2.074, 13.122], [-4.635, -13.012, 13.106], [-6.206, -6.022, 13.498], [-5.952, -0.587, 13.389], [-6.759, -11.407, 13.329], [-1.768, -9.311, 13.453], [-1.457, -3.831, 13.54], [-2.507, -14.707, 13.57], [-1.733, -6.563, 14.069], [-1.257, -1.193, 14.146], [-2.086, -12.051, 14.012], [-6.439, -8.665, 14.229], [-5.793, -3.305, 14.208], [-6.946, -14.037, 14.17], [-4.294, -10.389, 14.456], [-4.006, -5.554, 15.209], [-5.045, -15.787, 14.654], [-3.812, -7.524, 14.968], [-4.178, -2.378, 15.04], [-5.09, -13.506, 14.94], [-8.276, -8.095, 14.874], [-7.646, -2.736, 14.657], [-8.765, -13.605, 14.763], [-6.202, -10.527, 14.848], [-5.995, -5.084, 15.143], [-7.022, -15.882, 14.878], [-2.448, -10.45, 15.079], [-2.147, -4.942, 15.091], [-3.16, -15.911, 15.096], [-7.925, -10.389, 15.774], [-7.73, -4.447, 15.752], [-8.719, -15.387, 15.701], [-2.576, -8.667, 15.859], [-2.858, -3.355, 16.048], [-3.713, -14.223, 16.406], [-6.032, -6.4, 16.648], [-5.158, -0.848, 16.288], [-5.77, -11.965, 16.138], [-13.436, -8.254, 17.936], [-9.777, -8.643, 17.965], [-7.581, -11.728, 17.581], [-11.422, -12.208, 17.507], [-9.363, -15.162, 17.855], [-7.318, -18.393, 17.957], [-12.745, -15.483, 17.652], [-11.053, -18.421, 17.697], [-9.25, -21.712, 17.855], [-12.96, -21.518, 17.629], [-7.702, -7.577, 20.705], [-11.496, -7.46, 20.665], [-9.435, -10.918, 20.609], [-13.169, -10.779, 20.563], [-11.225, -14.069, 20.702], [-9.249, -17.32, 20.694], [-7.385, -14.073, 20.533], [-12.953, -17.322, 20.646], [-11.1, -20.548, 20.664], [-7.34, -20.621, 20.675], [-13.263, -8.637, 23.492], [-9.524, -8.637, 23.492], [-7.569, -11.898, 23.492], [-11.308, -11.898, 23.492], [-9.354, -15.159, 23.492], [-7.398, -18.42, 23.492], [-13.093, -15.159, 23.492], [-11.138, -18.42, 23.492], [-9.183, -21.681, 23.492], [-12.923, -21.681, 23.492], [-7.682, -7.55, 26.334], [-11.422, -7.55, 26.334], [-9.467, -10.811, 26.334], [-13.207, -10.811, 26.334], [-11.252, -14.072, 26.334], [-9.297, -17.333, 26.334], [-7.512, -14.072, 26.334], [-13.036, -17.333, 26.334], [-11.081, -20.594, 26.334], [-7.342, -20.594, 26.334]]}, "structure_relaxed_by_DFT": {"cell_angstrom": [[-7.479, 0.0, 0.0], [-1.444, -16.305, 0.0], [0.0, 0.0, 31.834]], "elements": ["O", "O", "O", "O", "O", "O", "O", "O", "O", "Li", "Li", "Li", "Li", "Li", "Li", "Ta", "Ta", "Ta", "Ta", "Ta", "Ta", "O", "O", "O", "O", "O", "O", "O", "O", "O", "O", "O", "O", "O", "O", "O", "O", "O", "O", "Li", "Li", "Li", "Li", "Li", "Li", "Ta", "Ta", "Ta", "Ta", "Ta", "Ta", "O", "O", "O", "O", "O", "O", "O", "O", "O", "O", "O", "O", "O", "O", "O", "O", "O", "O", "Li", "Li", "Li", "Li", "Li", "Li", "Ta", "Ta", "Ta", "Ta", "Ta", "Ta", "O", "O", "O", "O", "O", "O", "O", "O", "O", "O", "O", "O", "O", "O", "O", "O", "O", "O", "Li", "Li", "Li", "Li", "Li", "Li", "Ta", "Ta", "Ta", "Ta", "Ta", "Ta", "O", "O", "O", "O", "O", "O", "O", "O", "O", "Y", "Y", "Y", "Y", "Y", "Y", "Y", "Y", "Y", "Y", "Y", "Y", "Y", "Y", "Y", "Y", "Y", "Y", "Y", "Y", "Y", "Y", "Y", "Y", "Y", "Y", "Y", "Y", "Y", "Y", "Y", "Y", "Y", "Y", "Y", "Y", "Y", "Y", "Y", "Y"], "positions_angstrom": [[-6.428, -10.724, 5.868], [-5.947, -5.289, 5.868], [-6.91, -16.158, 5.868], [-1.054, -5.984, 6.548], [-0.573, -0.55, 6.548], [-1.536, -11.419, 6.548], [-8.168, -8.505, 6.185], [-7.687, -3.07, 6.185], [-8.65, -13.94, 6.185], [-7.184, -6.953, 5.5], [-6.702, -1.518, 5.5], [-7.665, -12.388, 5.5], [-4.516, -5.701, 7.16], [-4.035, -0.266, 7.16], [-4.997, -11.136, 7.16], [-1.928, -7.529, 7.436], [-1.447, -2.094, 7.436], [-2.41, -12.964, 7.436], [-7.628, -10.15, 7.097], [-7.146, -4.715, 7.097], [-8.109, -15.585, 7.097], [-3.704, -7.388, 7.128], [-3.223, -1.953, 7.128], [-4.186, -12.823, 7.128], [-6.279, -6.158, 8.332], [-5.798, -0.723, 8.332], [-6.76, -11.593, 8.332], [-1.874, -9.339, 8.319], [-1.393, -3.904, 8.319], [-2.356, -14.774, 8.319], [-1.606, -6.696, 9.078], [-1.125, -1.261, 9.078], [-2.088, -12.131, 9.078], [-6.71, -9.068, 8.541], [-6.229, -3.633, 8.541], [-7.192, -14.503, 8.541], [-4.372, -10.392, 9.152], [-3.891, -4.957, 9.152], [-4.853, -15.827, 9.152], [-5.259, -7.844, 8.436], [-4.778, -2.41, 8.436], [-5.741, -13.279, 8.436], [-8.123, -8.188, 9.97], [-7.641, -2.754, 9.97], [-8.604, -13.624, 9.97], [-6.298, -10.577, 9.916], [-5.816, -5.142, 9.916], [-6.779, -16.012, 9.916], [-2.632, -10.341, 9.919], [-2.151, -4.906, 9.919], [-3.113, -15.776, 9.919], [-8.1, -10.352, 10.551], [-7.619, -4.917, 10.551], [-8.581, -15.787, 10.551], [-2.758, -8.691, 10.812], [-2.277, -3.256, 10.812], [-3.24, -14.126, 10.812], [-5.372, -6.707, 10.89], [-4.924, -1.328, 10.836], [-5.864, -12.204, 10.808], [-5.656, -9.419, 11.432], [-5.152, -4.006, 11.437], [-6.138, -14.883, 11.449], [-2.525, -5.896, 11.533], [-2.052, -0.478, 11.571], [-3.051, -11.356, 11.522], [-7.808, -7.564, 11.825], [-7.389, -2.232, 11.88], [-8.36, -13.107, 11.804], [-7.991, -5.426, 12.439], [-7.521, 0.012, 12.402], [-8.441, -10.813, 12.466], [-4.324, -5.594, 12.313], [-3.842, -0.029, 12.524], [-4.656, -10.802, 12.411], [-2.252, -7.748, 12.446], [-1.872, -2.293, 12.436], [-2.83, -13.11, 12.454], [-6.0, -7.827, 12.477], [-5.539, -2.4, 12.406], [-6.524, -13.235, 12.36], [-4.077, -7.649, 13.065], [-3.65, -2.206, 13.128], [-4.64, -13.093, 13.115], [-6.152, -6.005, 13.408], [-5.762, -0.587, 13.297], [-6.722, -11.395, 13.269], [-1.742, -9.293, 13.401], [-1.421, -3.844, 13.508], [-2.433, -14.708, 13.536], [-1.703, -6.572, 14.038], [-1.217, -1.198, 14.102], [-2.108, -12.045, 13.961], [-6.431, -8.704, 14.156], [-5.88, -3.319, 14.147], [-7.026, -14.078, 14.08], [-4.242, -10.388, 14.321], [-4.037, -5.63, 15.191], [-5.041, -15.896, 14.546], [-3.796, -7.584, 14.958], [-4.249, -2.389, 15.05], [-5.238, -13.654, 14.958], [-8.27, -8.162, 14.833], [-7.694, -2.748, 14.693], [-8.786, -13.536, 14.813], [-6.063, -10.571, 14.868], [-6.076, -5.09, 15.116], [-7.142, -15.864, 14.947], [-2.425, -10.486, 15.146], [-2.234, -4.948, 15.04], [-3.224, -15.879, 14.951], [-7.917, -10.496, 15.657], [-7.772, -4.44, 15.748], [-8.802, -15.381, 15.732], [-2.494, -8.676, 15.827], [-2.922, -3.402, 16.032], [-3.781, -14.309, 16.32], [-6.182, -6.467, 16.525], [-5.249, -0.941, 16.227], [-5.762, -12.068, 16.043], [-13.479, -8.35, 17.781], [-9.852, -8.639, 17.929], [-7.608, -11.787, 17.461], [-11.413, -12.281, 17.396], [-9.454, -15.228, 17.819], [-7.344, -18.506, 17.88], [-12.843, -15.572, 17.492], [-11.096, -18.532, 17.73], [-9.262, -21.74, 17.812], [-13.044, -21.606, 17.57], [-7.724, -7.589, 20.645], [-11.526, -7.45, 20.591], [-9.452, -10.962, 20.562], [-13.158, -10.783, 20.495], [-11.235, -14.094, 20.657], [-9.247, -17.373, 20.62], [-7.403, -14.082, 20.48], [-12.961, -17.344, 20.579], [-11.111, -20.601, 20.661], [-7.337, -20.614, 20.659], [-13.282, -8.662, 23.411], [-9.543, -8.662, 23.411], [-7.588, -11.923, 23.411], [-11.328, -11.923, 23.411], [-9.373, -15.184, 23.411], [-7.418, -18.445, 23.411], [-13.112, -15.184, 23.411], [-11.157, -18.445, 23.411], [-9.202, -21.706, 23.411], [-12.942, -21.706, 23.411], [-7.701, -7.575, 26.253], [-11.441, -7.575, 26.253], [-9.486, -10.836, 26.253], [-13.226, -10.836, 26.253], [-11.271, -14.097, 26.253], [-9.316, -17.358, 26.253], [-7.531, -14.097, 26.253], [-13.056, -17.358, 26.253], [-11.1, -20.619, 26.253], [-7.361, -20.619, 26.253]]}, "notes_on_the_results": {"warnings": ["The ceramic's top, from which the height is taken, is at its highest O, and 0.63 Å above the bare face's. Of the atoms in its outer 1 Å, 6 of 11 O have risen by 0.15 to 0.64 Å, 2 of 6 Ta have risen by 0.16 to 0.17 Å, 1 of 11 O has sunk by 0.60 Å and 6 of 6 Li have sunk by 0.19 to 0.55 Å. The rest have kept their heights within 0.1 Å.", "The film lies on a reconstruction that, when bare, is 0.20 J/m² above the other. The work to part assumes that the face has time to rebuild as it's bared, and would be 2.31 J/m² if it hadn't. A film that is laid cold may stay on the lower reconstruction, where it takes 1.94 J/m² to part.", "The face's reconstructions come from short searches, so the film or the bare face may prefer yet another.", "By PET-MAD's energies of known phases, these two would react, by 0.67 eV an atom. This is their contact before any new phase has grown."], "why_null": "work_to_part_by_PET_MAD_J_per_m2 and given_back_as_sides_relax_J_per_m2 weren't calculated for the slabs that give the work to part."}, "run_times": ["search of a film's placings with PET-MAD (160 atoms): 223 s on 16 vCPUs (AMD EPYC).", "r²SCAN+rVV10 relaxation of a slab, 6 runs (40 to 160 atoms): 39 to 3,224 s each on 16 vCPUs (Intel Xeon).", "r²SCAN+rVV10 single point of a bare slab, 2 runs (120 atoms): 126 to 193 s each on 16 vCPUs (Intel Xeon).", "r²SCAN+rVV10 single point of a bare film in the DFT code, 2 runs (40 atoms): 44 to 57 s each on 16 vCPUs (Intel Xeon).", "r²SCAN+rVV10 single point of a joined cell, 2 runs (160 atoms): 221 to 226 s each on 16 vCPUs (Intel Xeon).", "r²SCAN+rVV10 single point of a crystal (10 atoms): 14 s on 16 vCPUs (Intel Xeon).", "HSE06 single point of a crystal (10 atoms): 11 s on 16 vCPUs (AMD EPYC).", "search of a film's placings with PET-MAD (160 atoms): 166 s on 16 vCPUs (Intel Xeon).", "r²SCAN+rVV10 relaxation of a joined cell (160 atoms): 2,396 s on 16 vCPUs (AMD EPYC).", "r²SCAN+rVV10 relaxation of a bare slab, 3 runs (120 atoms): 383 to 4,880 s each on 16 vCPUs (AMD EPYC, Intel Xeon).", "r²SCAN+rVV10 relaxation of a bare film in the DFT code, 2 runs (40 atoms): 103 to 334 s each on 16 vCPUs (Intel Xeon)."]}